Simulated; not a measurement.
{"formula": "Ba3CaAg4", "space_group": "P4/mmm", "property": "electric field gradients and quadrupole couplings", "method": {"name": "r²SCAN", "program": "dft", "known_error": "In our tests on 74 crystals, 83 quadrupole couplings of various elements lay typically 10% from the measured ones, and within 25% four times in five, though small ones can be far off."}, "notes": ["The gradients are for atoms at rest. Vzz is the tensor's principal value of largest size. A coupling is the size of eQVzz/h, for the isotope's tabulated quadrupole moment Q (Stone, IAEA, INDC(NDS)-0833, 2021). A site's number counts its element's sites in the structure's order."], "caution": "Some of these results are doubtful; see the notes after them.", "values": {"sites": {"Ba1": {"Vzz_1e21_V_per_m2": -2.19, "asymmetry": 0.0, "Vzz_axis": "along c", "isotope": "137Ba", "quadrupole_coupling_size_MHz": 12.5, "highest_NQR_line_MHz": 6.26}, "Ba2": {"Vzz_1e21_V_per_m2": -3.59, "asymmetry": 0.0, "Vzz_axis": "along c (towards a neighbouring Ca)", "isotope": "137Ba", "quadrupole_coupling_size_MHz": 20.5, "highest_NQR_line_MHz": 10.3}, "Ca": {"Vzz_1e21_V_per_m2": 2.99, "asymmetry": 0.0, "isotope": "43Ca", "quadrupole_coupling_size_MHz": 2.95, "highest_NQR_line_MHz": 0.632}, "Ag1": {"Vzz_1e21_V_per_m2": 0.58, "asymmetry": 0.0}, "Ag2": {"Vzz_1e21_V_per_m2": -2.3, "asymmetry": 0.0}}}, "structure": {"cell": {"a": 3.987, "c": 15.903}, "sites": [["Ba", "1a", 0, 0, 0], ["Ba", "2g", 0, 0, 0.2614], ["Ca", "1b", 0, 0, 0.5], ["Ag", "2h", 0.5, 0.5, 0.1304], ["Ag", "2h", 0.5, 0.5, 0.4056]], "relaxed_in": "r²SCAN", "starting_structure": "a calculated one from the Alexandria database"}, "ground_state": {"method": "r²SCAN", "program": "dft", "energy_above_hull_meV_per_atom": 40, "magnetic_order": "none"}, "notes_on_the_results": {"notes": ["At Ba1, a coarser mesh of k-points changes the gradient by 5%.", "At Ca, Ag1 and Ag2, a coarser mesh of k-points may change the gradient by up to a quarter, or by 0.04 × 10²¹ V/m² where it is small."]}, "run_times": {"this_property": ["r²SCAN single point with electric field gradients (8 atoms, 1,734 k-points): 19 s on 16 vCPUs (AMD EPYC).", "r²SCAN single point with electric field gradients (8 atoms, 726 k-points): 33 s on 4 vCPUs (AMD EPYC).", "Together these used 7.3 vCPU-minutes."]}}